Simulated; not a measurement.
{"formula": "Ca2Zn6Ge3", "space_group": "P-62m", "property": "relaxed structure and formation energy", "method": {"name": "r²SCAN", "program": "dft", "known_error": "On alloys and other crystals with few anions or none in our tests, it missed measured formation enthalpies by 0.05 eV per atom and volumes by 1.5% on average. Its competing phases and elements may have used one too. Put on one zero, their energies agreed within 0.13 meV per atom in nine of ten, but about one magnetic run in fifty ended in another state."}, "notes": ["A learned potential took the relaxation's first steps, and DFT finished it. No distortion of lower symmetry was looked for, except any that an order of spins or orbitals brings, so the crystal may be unstable against one.", "The hull is built from a list of measured and predicted phases of these elements, in the same method. Most of those were relaxed by a learned potential and then loosely by DFT, which in a few left the potential's cell as it was.", "The states at the Fermi level are averaged over about 0.1 eV.", "A label such as Zn1 counts that element's sites, in the structure's order.", "The formation energy is relative to fcc Ca, hcp Zn and diamond Ge.", "Our list of phases has no other structure of this formula, so none was compared."], "values": {"formation_energy_eV_per_atom": -0.373, "energy_above_hull_meV_per_atom": 0, "cohesive_energy_eV_per_atom": 2.61, "band_gap_eV": 0.0, "states_at_fermi_level_per_eV_per_atom": 0.18, "unenhanced_sommerfeld_coefficient_mJ_per_K2_per_mol_of_atoms": 0.43, "density_g_per_cm3": 5.59, "volume_Å3_per_atom": 18.63, "magnetic_order": "none", "dimensions_of_bonding": 3, "is_polar": false, "nearest_neighbours_Å": {"Zn–Ge": 2.48, "Zn–Zn": 2.48, "Ca–Ge": 3.16}, "neighbours": {"Ca": "6 Ge at 3.16 Å and 9 Zn (3 at 3.20 and 6 at 3.38 Å)", "Zn1": "6 Zn (2 at 2.48 and 4 at 2.85 Å), 2 Ge at 2.48 Å and 2 Ca at 3.20 Å", "Zn2": "3 Ge (1 at 2.52 and 2 at 2.56 Å), 4 Zn at 2.85 Å and 4 Ca at 3.38 Å", "Ge": "5 Zn (2 at 2.48, 1 at 2.52 and 2 at 2.56 Å) and 4 Ca at 3.16 Å"}, "lowest_mixture_of_other_formulas": [{"formula": "CaZnGe", "space_group": "P6_3/mmc", "share_of_atoms": 0.453, "formation_energy_eV_per_atom": -0.624, "structure_is_from": "the Materials Project"}, {"formula": "Ca4Zn51", "space_group": "R-3", "share_of_atoms": 0.425, "formation_energy_eV_per_atom": -0.196, "structure_is_from": "the Materials Project"}, {"formula": "Ge", "share_of_atoms": 0.122}], "energy_above_that_mixture_meV_per_atom": -7}, "structure": {"cell": {"a": 7.558, "c": 4.143}, "sites": [["Ca", "2c", "1/3", "2/3", 0], ["Zn", "3f", 0.1894, 0, 0], ["Zn", "3g", 0.7041, 0, 0.5], ["Ge", "3g", 0.3701, 0, 0.5]], "relaxed_in": "r²SCAN", "before_relaxation": {"source": "a calculated one, made by putting other elements into a structure from the Materials Project or the Crystallography Open Database and relaxing it with the learned potential PET-OMat", "space_group": "P-62m", "cell": {"a": 7.673, "c": 4.189}, "sites": [["Ca", "2c", "1/3", "2/3", 0], ["Zn", "3f", 0.1908, 0, 0], ["Zn", "3g", 0.706, 0, 0.5], ["Ge", "3g", 0.3731, 0, 0.5]]}}, "notes_on_the_results": {"notes": ["The relaxed crystal is itself among the listed phases, one from OQMD.", "No lower state came from starting with parallel spins."]}, "run_times": {"relaxation_and_ground_state": ["The learned potential PET-MAD, first guess at the structure, which DFT may not use (11 atoms): 11 s on 4 vCPUs (AMD EPYC).", "r²SCAN single point, 5 runs (11 atoms): from 8 s (225 k-points, light settings) to 19 s (54 k-points, spin-polarised) on 4 vCPUs, summing to 70 s.", "r²SCAN relaxation (11 atoms, 225 k-points, 4 steps): 15 s on 4 vCPUs (AMD EPYC 9R45).", "r²SCAN single point with band energies (11 atoms, 270 k-points, bands at 120 k-points): 11 s on 16 vCPUs (AMD EPYC).", "Together these used 9.3 vCPU-minutes."]}}